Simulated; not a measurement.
{"formula": "Ti3O5(OH)2", "space_group": "C2/m", "property": "the paramagnet's gap, local moments and mass enhancement, from its d electrons' repulsion", "method": {"name": "DFT+DMFT, starting from the crystal as relaxed in r²SCAN+rVV10", "program": "w2dynamics 1.1.5; Quantum ESPRESSO 7.5; TRIQS 4.0.2", "settings": {"double_counting": "following", "kelvin": 600, "anion_u": true}, "run_in": "r²SCAN+DMFT at 600 K", "by_quantity": ["band gap: r²SCAN+DMFT at 600 K, paramagnetic"], "in_general": "Dynamical mean-field theory solves open d shells' density–density repulsion by quantum Monte Carlo, without magnetic order, spin–orbit coupling or correlations between atoms. It starts from DFT, with a fixed U lowering anions' p levels. U is from linear response (±0.5 eV), and J 70% of the atom's. Gaps are mostly within 1 eV of measurement (Fe₂O₃'s is nearly doubled), γ within about threefold. Some Mott insulators stay metallic. Its bands are r²SCAN's, or PBEsol's if that loop fails, lets a d count run away or loses a high spin. In our tests its gaps on r²SCAN's and PBEsol's bands differed by up to about 0.8 eV, either way. On r²SCAN's its γ was lower in 9 of 10 metals, typically by 15%, and so further below measurement in 8. On r²SCAN's bands over a third of the high-spin oxides of Mn, Fe and Co didn't settle, and so got no values. On PBEsol's, the fluoride MnF₂'s gap is 2 to 4 eV too narrow. Quantum ESPRESSO gives the bands and U. TRIQS gives the orbitals and lattice sums, and w2dynamics the Monte Carlo, which TRIQS repeats. Our own scripts run the loop, fit the self-energy, and derive gaps, masses and γ.", "caveats": ["A broad band may give none, though it holds many states. The gap is found from a self-energy that is continued from imaginary frequencies, so gaps that differ by under about 0.4 eV may differ only by noise.", "Hund's coupling, the double counting and the use of a U on anions were chosen here to suit measured gaps, masses and heat capacities, perhaps including this crystal's."]}, "caution": "Some of these results are doubtful; see the notes after them.", "structure": {"cell": {"a": 15.793, "b": 3.724, "c": 9.412, "beta": 98.29}, "sites": [["Ti", "4i", 0.1229, 0, 0.349], ["Ti", "4i", 0.1736, 0, 0.0172], ["Ti", "4i", 0.2286, 0, 0.7162], ["O", "4i", 0.0131, 0, 0.3581], ["O", "4i", 0.0779, 0, 0.1165], ["O", "4i", 0.133, 0, 0.8322], ["O", "4i", 0.1695, 0, 0.545], ["O", "4i", 0.2393, 0, 0.244], ["O", "4i", 0.2936, 0, 0.9545], ["O", "4i", 0.3467, 0, 0.6699], ["H", "4i", 0.0163, 0, 0.104], ["H", "4i", 0.044, 0, 0.6983]], "relaxed_in": "r²SCAN+rVV10", "starting_structure": "a calculated one from the Materials Project"}, "values": {"paramagnet's_state_by_DMFT_(insulator_semimetal_bad_metal_damped_metal_or_Fermi_liquid)": "insulator", "paramagnet's_gap_by_DMFT_in_eV": 4.8, "magnetic_ions'_share_of_the_states_at_the_poorer_edge_of_the_gap_by_DMFT_taken_as_0_if_there_is_no_gap_or_a_wide_band_sets_it_in_%": 0, "mass_enhancement_by_DMFT": null, "electronic_heat_capacity_coefficient_γ_by_DMFT_per_formula_unit_in_mJ/(mol_K²)": null, "paramagnet's_largest_lasting_local_moment_along_one_axis_by_DMFT_in_μB": 0.0, "largest_instantaneous_local_moment_along_one_axis_by_DMFT_in_μB": 1.16}, "notes_on_the_results": {"notes": ["DFT+DMFT of the paramagnet at 600 K, by w2dynamics and TRIQS on Quantum ESPRESSO's r²SCAN bands without spin (with a GGA's pseudopotentials). The p levels are lowered by a fixed U, from linear response in other compounds: 8 eV on O. The d shells have U from linear response in PBEsol and J at 70% of the free atom's: 4.7 and 0.57 eV for Ti1; 4.7 and 0.57 eV for Ti2; 4.7 and 0.57 eV for Ti3.", "The paramagnet is an insulator, with a gap of 4.8 eV, where the bands have a gap of 4.2 eV. In their nearest 0.5 eV, the main bodies of states are 2% Ti1 d, 1% Ti2 d and 2% Ti3 d on the filled side and 7% Ti1 d, 64% Ti2 d and 21% Ti3 d on the empty one. They begin 0.2 eV further apart than the gap's edges, so the few states that set it may be of another kind.", "Ti1's d shell holds 1.49 electrons with its share of the bonds (1.72 in the bands), and that number fluctuates by ±0.94. Electrons in each orbital, lowest level first (x lies along a, and z at right angles to a and b): dyz 0.19; dxz 0.26; dxy 0.28; dz² 0.36; dx²−y² 0.40.", "Ti1's moment is 1.16 μB at any instant, as a root mean square along one axis, and 0.01 μB of that lasts rather than being screened. Its d states peak at about +4.1 and +5.9 eV from the middle of the gap.", "Ti2's d shell holds 1.49 electrons with its share of the bonds (1.71 in the bands), and that number fluctuates by ±0.94. Electrons in each orbital, lowest level first (x lies along a, and z at right angles to a and b): dxy 0.20; mixed 0.24; dyz 0.28; mixed 0.37; mixed 0.40.", "Ti2's moment is 1.15 μB at any instant, as a root mean square along one axis, and 0.00 μB of that lasts rather than being screened. Its d states peak at about +2.7 and +5.2 eV from the middle of the gap.", "Ti3's d shell holds 1.48 electrons with its share of the bonds (1.71 in the bands), and that number fluctuates by ±0.93. Electrons in each orbital: 0.18; 0.28; 0.29; 0.36; 0.38.", "Ti3's moment is 1.15 μB at any instant, as a root mean square along one axis, and 0.00 μB of that lasts rather than being screened. Its d states peak at about −4.8, +3.3 and +4.1 eV from the middle of the gap. Peaks that lie over 1 eV away are rough, and may merge. A broad band may give none, though it holds many states. The gap is found from a self-energy that is continued from imaginary frequencies, so gaps that differ by under about 0.4 eV may differ only by noise."], "on_the_method": {"caveats": ["In their nearest 0.5 eV, the main bodies of states are 2% Ti1 d, 1% Ti2 d and 2% Ti3 d on the filled side and 7% Ti1 d, 64% Ti2 d and 21% Ti3 d on the empty one. They begin 0.2 eV further apart than the gap's edges, so the few states that set it may be of another kind."]}}, "run_times": {"this_calculation": ["Quantum ESPRESSO, DFPT@PBEsol linear-response Hubbard U with its ground state (24 atoms, 3 perturbed atoms, coarse k- and q-meshes): 56 min on 16 vCPUs (AMD EPYC)."]}}